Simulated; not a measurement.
{"formula": "Np(SeO3)2", "space_group": "P2_1/c", "property": "refractive index and optical absorption", "method": {"name": "r²SCAN by independent particles, moved to HSE06's gap, without excitons, local fields, phonons or spin–orbit coupling", "program": "dft", "known_error": "We have no test on magnets, and in our tests on 54 other crystals with direct gaps over 1.2 eV, it missed the refractive index measured below the gap by 3% on average."}, "notes": ["Spin–orbit coupling, which is left out, splits a partly filled f shell, and may change the gap and this spectrum markedly.", "The onsets share the error of HSE06's gap. We have no test on such magnets, and in our tests on four magnetic dioxides of actinides HSE06 missed the measured gap by 0.3 eV on average.", "Coordinates of k are in the reciprocal axes of the conventional cell.", "The remaining notes are on the crystal's structure and ground state.", "A partly filled 5f shell has several states in r²SCAN, and a calculation can end in one that is up to 0.1 eV per atom above the lowest, with another gap and another ranking of the magnetic orders.", "The ground state's moments on neptunium are the spins alone, without the orbital moments that spin–orbit coupling brings. The real moments on neptunium, and their order, may be quite different, or they may vanish.", "r²SCAN puts the filled 5f levels of neptunium too high and the empty ones too low, so the real gap may be much wider than r²SCAN's, as it was by 1.5 to 2 eV in our tests of three dioxides.", "r²SCAN can choose the wrong magnetic order, or give one to a crystal that really has none."], "caution": "Some of these results are doubtful; see the notes after them.", "values": {"refractive_index_at_long_wavelengths": 1.95, "electronic_permittivity": 3.79, "refractive_index_at_589_nm": 1.99, "refractive_index_at_589_nm_by_polarisation": {"nearly perpendicular to the ab plane": 1.93, "along b": 2.02, "at 8° from a": 2.02}, "birefringence_at_long_wavelengths": 0.083, "birefringence_at_589_nm": 0.09, "abbe_number": 29, "onset_of_direct_absorption_at_1_per_μm_eV": 3.55, "onset_above_band_gap_eV": 0.08, "onset_of_direct_absorption_at_10_per_μm_eV": 5.26, "direct_absorption_at_589_nm_per_μm": 0, "efficiency_of_an_ideal_solar_cell_0.5_μm_thick_by_direct_absorption_percent": 1.1}, "structure": {"cell": {"a": 7.027, "b": 10.756, "c": 8.663, "beta": 125.71}, "sites": [["Np", "4e", 0.2454, 0.0976, 0.4896], ["Se", "4e", 0.1947, 0.7164, 0.9321], ["Se", "4e", 0.2853, 0.0733, 0.0718], ["O", "4e", 0.009, 0.6021, 0.916], ["O", "4e", 0.0512, 0.7428, 0.2018], ["O", "4e", 0.1512, 0.0846, 0.1828], ["O", "4e", 0.3878, 0.6057, 0.9569], ["O", "4e", 0.4131, 0.2176, 0.1227], ["O", "4e", 0.4707, 0.016, 0.782]], "relaxed_in": "r²SCAN", "starting_structure": "a measured one from the Crystallography Open Database"}, "ground_state": {"method": "r²SCAN", "program": "dft", "energy_above_hull_meV_per_atom": 0, "magnetic_order": "ferromagnetic"}, "notes_on_the_results": {"notes": ["Every transition is moved up by 2.06 eV, which makes the least direct gap 3.51 eV, as in HSE06. The band gap in HSE06 is 3.47 eV, and without phonons nothing is absorbed between the two.", "The transition across r²SCAN's least direct gap, at a point near k = (0.39, 0, −0.7), is forbidden or nearly so: its Kane energy 2|p|²/m is under 0.01 eV. No transition at that point up to 3.0 eV higher has a mean Kane energy of 1 eV.", "The polarisations' onsets lie close together: their spread, from where one reaches 1 per μm to where all do, is 0.04 eV.", "Up to 11 eV, the mean ε₂, smoothed by 0.1 eV, has peaks of 0.73 at 3.9 eV, 4.3 at 9.1 eV and 3.7 at 10.5 eV.", "The shift exceeds the gap that it corrects, so the strength of the absorption near the edge is uncertain. Where that absorption is strong, the index is uncertain too, even at long wavelengths. In a magnet one shift for all transitions is crude, and those within an ion's own shell, which colour many such crystals, are missing. With Np, spin–orbit coupling could lower the edge by anything from almost nothing to about 1.2 eV, and no value from this spectrum is corrected for that. If p, d or f levels of Np form a band edge, spin–orbit coupling mixes them, which can brighten a weak or forbidden transition, though not one that parity forbids. r²SCAN misplaces the f levels of Np, so the transitions from or to them are unreliable.", "The remaining notes are on the crystal's structure and ground state.", "An estimate puts this formula's other structure higher. It rests on a stored DFT result in the DFT code's r²SCAN+rVV10, shifted by a fit to the scale of the DFT code's r²SCAN. Only the shift depends on a structure that a learned potential relaxed."]}, "run_times": {"this_property": ["HSE06 single point with band energies, 2 runs (36 atoms, 12 k-points, bands at 9 k-points, spin-polarised): 34 to 36 min each on 16 vCPUs (AMD EPYC).", "PBEsol+U single point, 2 runs (36 atoms, 6 k-points, spin-polarised): 37 s to 2.0 min each on 4 vCPUs (AMD EPYC).", "PBEsol+U search for the lowest filling of the orbitals (36 atoms, 6 k-points, spin-polarised, light settings): 4.4 min on 4 vCPUs (AMD EPYC).", "r²SCAN single point with independent-particle optics (36 atoms, 108 k-points, 160 empty bands, k·p interpolation between the k-points, spin-polarised): 46 min on 32 vCPUs (Intel Xeon).", "r²SCAN single point with independent-particle optics (36 atoms, 108 k-points, 1 k-point for the optics, 95 empty bands, spin-polarised): 7.0 min on 16 vCPUs (AMD EPYC).", "Together these used 46 vCPU-hours."]}}